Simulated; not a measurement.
{"material": "amorphous P₀.₈Hf₀.₂O₁.₇₅N₀.₄₄ on GaN", "family": "amorphous insulators on GaN and silicon carbide", "design": {"channel": "GaN", "host": "P", "guest": "Hf", "share": 0.2, "nitrogen": 0.2}, "what": "one periodic stack of amorphous P₀.₈Hf₀.₂O₁.₇₅N₀.₄₄ and GaN(0001), with two interfaces", "formula": "Ga120Hf7H18N137O70P29", "method": "Quenched from the melt with the learned potential PET-MAD, and partly relaxed in r²SCAN with the channel's inner planes held. The barriers use this stack's line-up, HSE06 edges for the channel, and dielectric-dependent PBE0 edges for the vibrating glass. The channel is two mirrored halves, whose backs are capped with hydrogen and face each other across a gap.", "check_against_measurements": {"summary": "Barriers for holes were compared with 18 photoemission values from three groups, mostly of simple oxides on GaN. A change of insulator within one group's values was 0.63 eV off, against 1.03 eV for predicting no change, but among the metal oxides alone it was hardly better than predicting no change. Barriers for electrons failed the same check (1.6 eV off, no better than no change), and oxynitrides, the interface's own dipole and the other properties are unchecked.", "properties": {"barrier for holes": {"bar": "missed, with an error in a change of 0.63 eV, where 0.5 was allowed and predicting no change gives 1.03", "least_change_taken_as_resolved": "0.65 eV"}}, "failed": {"barrier for electrons": "an error in a change of 1.63 eV, against a bar of 0.50 and 1.60 for predicting no change"}}, "known_limit": "Against 12 measured cases on GaN and SiC, ten of this method's conduction edges were within about 0.8 eV, as often high as low. MgO's was about 3 eV too low, and that of an oxide of Al and Ti 1.5 eV too high. So a change in the barrier for electrons between insulators was no better than predicting none.", "caveats": ["By our own rule, a cell is partly crystallised if its cations' strongest Bragg peak is over half a perfect crystal's. Glassy ones have 0.15 to 0.4 of it, and some lie between.", "The hybrid's gaps of these glasses can miss those of real films by about 2 eV either way. Silica's is 9.9 eV against a measured 8.9 (Afanas'ev and Stesmans, 2000), and MgO's barriers on GaN are 2.3 eV for holes and 0.1 for electrons, against a measured 1.2 and 2.8 (Supardan and colleagues, 2019)."], "quench_ps": 13.8, "partly_crystallised": false, "strongest_bragg_peak_of_the_cations": 0.261, "barriers_ev": {"electrons": 4.154, "holes": 0.461}, "r2scan_gap_at_one_k_point_ev": 0.7, "largest_force_left_ev_angstrom": 0.107, "structure_from_learned_potential": {"lattice_angstrom": [[9.567, 5.524, 0.0], [-9.567, 5.524, 0.0], [0.0, 0.0, 48.855]], "sites_fractional": [["Ga", 0.9969, 0.5022, 0.5709], ["Ga", 0.1742, 0.8345, 0.5773], ["Ga", 0.9955, 0.9968, 0.5731], ["Ga", 0.1575, 0.3294, 0.574], ["Ga", 0.3334, 0.6684, 0.5747], ["Ga", 0.3291, 0.1657, 0.5722], ["Ga", 0.4966, 0.499, 0.5734], ["Ga", 0.6644, 0.8337, 0.5738], ["Ga", 0.4978, 0.9982, 0.5725], ["Ga", 0.6568, 0.3292, 0.5749], ["Ga", 0.8317, 0.6664, 0.5764], ["Ga", 0.8265, 0.1673, 0.5717], ["N", 0.1662, 0.6677, 0.5613], ["N", 0.3307, 0.0003, 0.5609], ["N", 0.1611, 0.1648, 0.5612], ["N", 0.3277, 0.4977, 0.5624], ["N", 0.4999, 0.8313, 0.56], ["N", 0.496, 0.3331, 0.5599], ["N", 0.6652, 0.6655, 0.5617], ["N", 0.8303, 0.0018, 0.5607], ["N", 0.6603, 0.1675, 0.5605], ["N", 0.8247, 0.498, 0.5623], ["N", 0.0031, 0.8301, 0.5626], ["N", 0.9951, 0.3337, 0.5593], ["Ga", 0.1676, 0.6681, 0.5212], ["Ga", 0.3324, 0.9994, 0.521], ["Ga", 0.1658, 0.1665, 0.5209], ["Ga", 0.3326, 0.5001, 0.5216], ["Ga", 0.5004, 0.8328, 0.5207], ["Ga", 0.4999, 0.3334, 0.5205], ["Ga", 0.6669, 0.6666, 0.5214], ["Ga", 0.8328, 0.0001, 0.5207], ["Ga", 0.6655, 0.167, 0.5207], ["Ga", 0.8311, 0.4999, 0.5214], ["Ga", 0.0012, 0.8321, 0.522], ["Ga", 0.9998, 0.3332, 0.5201], ["N", 0.0, 0.5, 0.508], ["N", 0.1667, 0.8333, 0.508], ["N", 0.0, 0.0, 0.508], ["N", 0.1667, 0.3333, 0.508], ["N", 0.3333, 0.6667, 0.508], ["N", 0.3333, 0.1667, 0.508], ["N", 0.5, 0.5, 0.508], ["N", 0.6667, 0.8333, 0.508], ["N", 0.5, 0.0, 0.508], ["N", 0.6667, 0.3333, 0.508], ["N", 0.8333, 0.6667, 0.508], ["N", 0.8333, 0.1667, 0.508], ["Ga", 0.0, 0.5, 0.468], ["Ga", 0.1667, 0.8333, 0.468], ["Ga", 0.0, 0.0, 0.468], ["Ga", 0.1667, 0.3333, 0.468], ["Ga", 0.3333, 0.6667, 0.468], ["Ga", 0.3333, 0.1667, 0.468], ["Ga", 0.5, 0.5, 0.468], ["Ga", 0.6667, 0.8333, 0.468], ["Ga", 0.5, 0.0, 0.468], ["Ga", 0.6667, 0.3333, 0.468], ["Ga", 0.8333, 0.6667, 0.468], ["Ga", 0.8333, 0.1667, 0.468], ["N", 0.1667, 0.6667, 0.4549], ["N", 0.3333, 1.0, 0.4549], ["N", 0.1667, 0.1667, 0.4549], ["N", 0.3333, 0.5, 0.4549], ["N", 0.5, 0.8333, 0.4549], ["N", 0.5, 0.3333, 0.4549], ["N", 0.6667, 0.6667, 0.4549], ["N", 0.8333, 1.0, 0.4549], ["N", 0.6667, 0.1667, 0.4549], ["N", 0.8333, 0.5, 0.4549], ["N", 0.0, 0.8333, 0.4549], ["N", 1.0, 0.3333, 0.4549], ["Ga", 0.1667, 0.6667, 0.4148], ["Ga", 0.3333, 1.0, 0.4148], ["Ga", 0.1667, 0.1667, 0.4148], ["Ga", 0.3333, 0.5, 0.4148], ["Ga", 0.5, 0.8333, 0.4148], ["Ga", 0.5, 0.3333, 0.4148], ["Ga", 0.6667, 0.6667, 0.4148], ["Ga", 0.8333, 1.0, 0.4148], ["Ga", 0.6667, 0.1667, 0.4148], ["Ga", 0.8333, 0.5, 0.4148], ["Ga", 0.0, 0.8333, 0.4148], ["Ga", 1.0, 0.3333, 0.4148], ["N", 0.0, 0.5, 0.4017], ["N", 0.1667, 0.8333, 0.4017], ["N", 0.0, 0.0, 0.4017], ["N", 0.1667, 0.3333, 0.4017], ["N", 0.3333, 0.6667, 0.4017], ["N", 0.3333, 0.1667, 0.4017], ["N", 0.5, 0.5, 0.4017], ["N", 0.6667, 0.8333, 0.4017], ["N", 0.5, 0.0, 0.4017], ["N", 0.6667, 0.3333, 0.4017], ["N", 0.8333, 0.6667, 0.4017], ["N", 0.8333, 0.1667, 0.4017], ["Ga", 0.0, 0.5, 0.3617], ["Ga", 0.1667, 0.8333, 0.3617], ["Ga", 0.0, 0.0, 0.3617], ["Ga", 0.1667, 0.3333, 0.3617], ["Ga", 0.3333, 0.6667, 0.3617], ["Ga", 0.3333, 0.1667, 0.3617], ["Ga", 0.5, 0.5, 0.3617], ["Ga", 0.6667, 0.8333, 0.3617], ["Ga", 0.5, 0.0, 0.3617], ["Ga", 0.6667, 0.3333, 0.3617], ["Ga", 0.8333, 0.6667, 0.3617], ["Ga", 0.8333, 0.1667, 0.3617], ["N", 0.1667, 0.6667, 0.3486], ["N", 0.3333, 1.0, 0.3486], ["N", 0.1667, 0.1667, 0.3486], ["N", 0.3333, 0.5, 0.3486], ["N", 0.5, 0.8333, 0.3486], ["N", 0.5, 0.3333, 0.3486], ["N", 0.6667, 0.6667, 0.3486], ["N", 0.8333, 1.0, 0.3486], ["N", 0.6667, 0.1667, 0.3486], ["N", 0.8333, 0.5, 0.3486], ["N", 0.0, 0.8333, 0.3486], ["N", 1.0, 0.3333, 0.3486], ["H", 0.3333, 1.0, 0.3277], ["H", 0.1667, 0.1667, 0.3277], ["H", 0.3333, 0.5, 0.3277], ["H", 0.5, 0.8333, 0.3277], ["H", 0.6667, 0.6667, 0.3277], ["H", 0.6667, 0.1667, 0.3277], ["H", 0.8333, 0.5, 0.3277], ["H", 0.0, 0.8333, 0.3277], ["H", 1.0, 0.3333, 0.3277], ["Ga", 0.0006, 0.4928, 0.0007], ["Ga", 0.1607, 0.8218, 0.0016], ["Ga", 0.0012, 0.9888, 0.9993], ["Ga", 0.1591, 0.3261, 1.0], ["Ga", 0.3294, 0.6664, 0.9988], ["Ga", 0.3309, 0.1589, 0.0006], ["Ga", 0.4978, 0.4962, 0.0064], ["Ga", 0.6613, 0.8303, 0.998], ["Ga", 0.4988, 0.9948, 0.0013], ["Ga", 0.6661, 0.3259, 0.0007], ["Ga", 0.8341, 0.6622, 0.0007], ["Ga", 0.8365, 0.1671, 0.0002], ["N", 0.1641, 0.6601, 0.0147], ["N", 0.3284, 0.991, 0.0133], ["N", 0.1654, 0.1608, 0.0122], ["N", 0.3301, 0.4968, 0.0119], ["N", 0.4972, 0.8288, 0.0137], ["N", 0.4984, 0.3291, 0.0137], ["N", 0.6658, 0.6646, 0.0124], ["N", 0.8338, 0.9944, 0.0109], ["N", 0.6662, 0.1607, 0.0139], ["N", 0.831, 0.4935, 0.0125], ["N", 0.9977, 0.8253, 0.0151], ["N", 0.9993, 0.329, 0.0155], ["Ga", 0.1664, 0.6659, 0.0536], ["Ga", 0.3325, 0.9981, 0.0533], ["Ga", 0.1661, 0.1657, 0.0526], ["Ga", 0.3308, 0.5, 0.0532], ["Ga", 0.4995, 0.8327, 0.0531], ["Ga", 0.5, 0.3315, 0.054], ["Ga", 0.6684, 0.6686, 0.0534], ["Ga", 0.8337, 0.9995, 0.0521], ["Ga", 0.6672, 0.1658, 0.0534], ["Ga", 0.8338, 0.4993, 0.0529], ["Ga", 0.0003, 0.8328, 0.0539], ["Ga", 0.9997, 0.3331, 0.054], ["N", 0.0, 0.5, 0.0663], ["N", 0.1667, 0.8333, 0.0663], ["N", 0.0, 0.0, 0.0663], ["N", 0.1667, 0.3333, 0.0663], ["N", 0.3333, 0.6667, 0.0663], ["N", 0.3333, 0.1667, 0.0663], ["N", 0.5, 0.5, 0.0663], ["N", 0.6667, 0.8333, 0.0663], ["N", 0.5, 0.0, 0.0663], ["N", 0.6667, 0.3333, 0.0663], ["N", 0.8333, 0.6667, 0.0663], ["N", 0.8333, 0.1667, 0.0663], ["Ga", 0.0, 0.5, 0.1063], ["Ga", 0.1667, 0.8333, 0.1063], ["Ga", 0.0, 0.0, 0.1063], ["Ga", 0.1667, 0.3333, 0.1063], ["Ga", 0.3333, 0.6667, 0.1063], ["Ga", 0.3333, 0.1667, 0.1063], ["Ga", 0.5, 0.5, 0.1063], ["Ga", 0.6667, 0.8333, 0.1063], ["Ga", 0.5, 0.0, 0.1063], ["Ga", 0.6667, 0.3333, 0.1063], ["Ga", 0.8333, 0.6667, 0.1063], ["Ga", 0.8333, 0.1667, 0.1063], ["N", 0.1667, 0.6667, 0.1194], ["N", 0.3333, 1.0, 0.1194], ["N", 0.1667, 0.1667, 0.1194], ["N", 0.3333, 0.5, 0.1194], ["N", 0.5, 0.8333, 0.1194], ["N", 0.5, 0.3333, 0.1194], ["N", 0.6667, 0.6667, 0.1194], ["N", 0.8333, 1.0, 0.1194], ["N", 0.6667, 0.1667, 0.1194], ["N", 0.8333, 0.5, 0.1194], ["N", 0.0, 0.8333, 0.1194], ["N", 1.0, 0.3333, 0.1194], ["Ga", 0.1667, 0.6667, 0.1595], ["Ga", 0.3333, 1.0, 0.1595], ["Ga", 0.1667, 0.1667, 0.1595], ["Ga", 0.3333, 0.5, 0.1595], ["Ga", 0.5, 0.8333, 0.1595], ["Ga", 0.5, 0.3333, 0.1595], ["Ga", 0.6667, 0.6667, 0.1595], ["Ga", 0.8333, 1.0, 0.1595], ["Ga", 0.6667, 0.1667, 0.1595], ["Ga", 0.8333, 0.5, 0.1595], ["Ga", 0.0, 0.8333, 0.1595], ["Ga", 1.0, 0.3333, 0.1595], ["N", 0.0, 0.5, 0.1726], ["N", 0.1667, 0.8333, 0.1726], ["N", 0.0, 0.0, 0.1726], ["N", 0.1667, 0.3333, 0.1726], ["N", 0.3333, 0.6667, 0.1726], ["N", 0.3333, 0.1667, 0.1726], ["N", 0.5, 0.5, 0.1726], ["N", 0.6667, 0.8333, 0.1726], ["N", 0.5, 0.0, 0.1726], ["N", 0.6667, 0.3333, 0.1726], ["N", 0.8333, 0.6667, 0.1726], ["N", 0.8333, 0.1667, 0.1726], ["Ga", 0.0, 0.5, 0.2126], ["Ga", 0.1667, 0.8333, 0.2126], ["Ga", 0.0, 0.0, 0.2126], ["Ga", 0.1667, 0.3333, 0.2126], ["Ga", 0.3333, 0.6667, 0.2126], ["Ga", 0.3333, 0.1667, 0.2126], ["Ga", 0.5, 0.5, 0.2126], ["Ga", 0.6667, 0.8333, 0.2126], ["Ga", 0.5, 0.0, 0.2126], ["Ga", 0.6667, 0.3333, 0.2126], ["Ga", 0.8333, 0.6667, 0.2126], ["Ga", 0.8333, 0.1667, 0.2126], ["N", 0.1667, 0.6667, 0.2257], ["N", 0.3333, 1.0, 0.2257], ["N", 0.1667, 0.1667, 0.2257], ["N", 0.3333, 0.5, 0.2257], ["N", 0.5, 0.8333, 0.2257], ["N", 0.5, 0.3333, 0.2257], ["N", 0.6667, 0.6667, 0.2257], ["N", 0.8333, 1.0, 0.2257], ["N", 0.6667, 0.1667, 0.2257], ["N", 0.8333, 0.5, 0.2257], ["N", 0.0, 0.8333, 0.2257], ["N", 1.0, 0.3333, 0.2257], ["H", 0.3333, 1.0, 0.2466], ["H", 0.1667, 0.1667, 0.2466], ["H", 0.3333, 0.5, 0.2466], ["H", 0.5, 0.8333, 0.2466], ["H", 0.6667, 0.6667, 0.2466], ["H", 0.6667, 0.1667, 0.2466], ["H", 0.8333, 0.5, 0.2466], ["H", 0.0, 0.8333, 0.2466], ["H", 1.0, 0.3333, 0.2466], ["N", 0.1294, 0.5818, 0.7745], ["O", 0.4691, 0.138, 0.7711], ["P", 0.9632, 0.1662, 0.7881], ["P", 0.1712, 0.139, 0.717], ["O", 0.7822, 0.8201, 0.7678], ["O", 0.5138, 0.0044, 0.6991], ["O", 0.5063, 0.0251, 0.9631], ["O", 0.652, 0.5934, 0.887], ["O", 0.8386, 0.8566, 0.6541], ["P", 0.5624, 0.6627, 0.8811], ["O", 0.113, 0.2901, 0.7902], ["O", 0.5529, 0.8032, 0.7428], ["O", 0.2708, 0.2305, 0.6915], ["O", 0.4941, 0.556, 0.7857], ["O", 0.151, 0.6435, 0.9185], ["P", 0.525, 0.4353, 0.7869], ["N", 0.0362, 0.4899, 0.963], ["O", 0.9868, 0.3367, 0.6497], ["P", 0.6151, 0.1589, 0.8532], ["O", 0.2652, 0.0297, 0.8918], ["P", 0.41, 0.0336, 0.9025], ["N", 0.0566, 0.4091, 0.7407], ["P", 0.6089, 0.7866, 0.7155], ["O", 0.6126, 0.8169, 0.9624], ["O", 0.3818, 0.8929, 0.9117], ["O", 0.9785, 0.4803, 0.6094], ["O", 0.3838, 0.2571, 0.8644], ["O", 0.3592, 0.707, 0.6116], ["O", 0.4681, 0.5602, 0.8584], ["O", 0.4414, 0.4852, 0.6863], ["O", 0.8944, 0.5283, 0.7534], ["O", 0.2616, 0.0253, 0.8377], ["O", 0.7441, 0.5955, 0.8345], ["P", 0.8328, 0.8446, 0.6232], ["O", 0.7148, 0.5299, 0.6574], ["O", 0.9825, 0.6098, 0.8313], ["O", 0.0324, 0.137, 0.6536], ["P", 0.3455, 0.3499, 0.6704], ["P", 0.857, 0.8687, 0.7954], ["O", 0.3667, 0.4997, 0.734], ["P", 0.8914, 0.6633, 0.8236], ["O", 0.0008, 0.3233, 0.9201], ["P", 0.472, 0.3256, 0.6208], ["O", 0.4985, 0.9754, 0.6093], ["O", 0.1034, 0.6568, 0.7234], ["O", 0.9882, 0.6639, 0.6529], ["Hf", 0.5836, 0.7835, 0.7826], ["N", 0.8327, 0.6977, 0.6155], ["Hf", 0.2356, 0.4618, 0.7659], ["O", 0.3385, 0.1979, 0.61], ["N", 0.3091, 0.6938, 0.9615], ["O", 0.1229, 0.3092, 0.9635], ["Hf", 0.3641, 0.9897, 0.8035], ["O", 0.7125, 0.2791, 0.7487], ["O", 0.3675, 0.1521, 0.964], ["Hf", 0.5731, 0.4437, 0.8555], ["Hf", 0.4817, 0.8032, 0.9349], ["P", 0.6675, 0.9592, 0.88], ["N", 0.2678, 0.1115, 0.7358], ["P", 0.2559, 0.7245, 0.786], ["O", 0.6124, 0.6445, 0.7179], ["P", 0.9898, 0.8026, 0.9496], ["O", 0.2984, 0.8548, 0.7691], ["O", 0.4439, 0.3124, 0.6534], ["N", 0.9046, 0.1949, 0.7037], ["O", 0.5644, 0.1259, 0.8229], ["O", 0.4863, 0.669, 0.9072], ["Hf", 0.7044, 0.1533, 0.7809], ["P", 0.524, 0.9239, 0.6763], ["P", 0.956, 0.339, 0.6181], ["N", 0.402, 0.8583, 0.6548], ["O", 0.2421, 0.063, 0.7874], ["P", 0.5023, 0.1596, 0.9526], ["O", 0.1264, 0.2371, 0.7339], ["O", 0.6298, 0.293, 0.9637], ["O", 0.7859, 0.3573, 0.7943], ["O", 0.5632, 0.951, 0.7889], ["O", 0.4834, 0.4633, 0.6115], ["P", 0.1007, 0.2837, 0.643], ["O", 0.5081, 0.3814, 0.8163], ["N", 0.6457, 0.8206, 0.868], ["O", 0.9637, 0.9681, 0.6102], ["O", 0.1115, 0.7616, 0.9632], ["O", 0.2366, 0.8452, 0.6135], ["N", 0.2518, 0.385, 0.6528], ["O", 0.9764, 0.0309, 0.7936], ["O", 0.3831, 0.3131, 0.7722], ["P", 0.3393, 0.1532, 0.7641], ["N", 0.5016, 0.163, 0.9205], ["P", 0.0457, 0.552, 0.7448], ["O", 0.7361, 0.8529, 0.8136], ["P", 0.3731, 0.8461, 0.6235], ["O", 0.603, 0.3189, 0.6132], ["N", 0.6636, 0.476, 0.7719], ["P", 0.9754, 0.2456, 0.731], ["O", 0.5131, 0.7743, 0.6918], ["O", 0.0424, 0.0255, 0.7042], ["N", 0.0836, 0.3067, 0.6103], ["O", 0.9959, 0.8057, 0.92], ["O", 0.8532, 0.688, 0.9636], ["Hf", 0.8643, 0.0268, 0.6809], ["P", 0.0042, 0.3309, 0.9498], ["O", 0.2635, 0.7809, 0.8153], ["P", 0.1541, 0.6359, 0.9481], ["N", 0.9416, 0.7967, 0.8059], ["P", 0.7574, 0.409, 0.7668], ["O", 0.3617, 0.6666, 0.7859], ["O", 0.7597, 0.8922, 0.7115], ["O", 0.6524, 0.9689, 0.9104], ["O", 0.5162, 0.3835, 0.7243], ["N", 0.4633, 0.0706, 0.8698], ["O", 0.667, 0.3132, 0.8588], ["O", 0.864, 0.2234, 0.9645], ["N", 0.8864, 0.1575, 0.7593], ["O", 0.0373, 0.9444, 0.9646], ["P", 0.8476, 0.6255, 0.6443], ["O", 0.6781, 0.9865, 0.6653], ["P", 0.3329, 0.1022, 0.8632], ["P", 0.4836, 0.4921, 0.718], ["O", 0.7001, 0.8369, 0.6111], ["O", 0.8569, 0.1624, 0.8084], ["O", 0.8161, 0.217, 0.609], ["N", 0.704, 0.0886, 0.8621]]}, "structure_after_r2scan": {"lattice_angstrom": [[9.567, 5.524, 0.0], [-9.567, 5.524, 0.0], [0.0, 0.0, 48.855]], "sites_fractional": [["Ga", 0.9995, 0.5039, 0.5709], ["Ga", 0.177, 0.8361, 0.5776], ["Ga", 0.998, 0.9984, 0.5731], ["Ga", 0.1609, 0.3311, 0.5741], ["Ga", 0.3358, 0.6698, 0.5748], ["Ga", 0.3323, 0.1677, 0.5724], ["Ga", 0.4996, 0.5005, 0.5736], ["Ga", 0.6671, 0.8355, 0.5741], ["Ga", 0.5002, 0.9993, 0.5728], ["Ga", 0.6592, 0.3307, 0.5751], ["Ga", 0.8344, 0.6683, 0.5765], ["Ga", 0.8294, 0.1697, 0.5723], ["N", 0.1687, 0.6694, 0.5612], ["N", 0.3334, 0.002, 0.5609], ["N", 0.164, 0.1664, 0.5612], ["N", 0.3308, 0.4994, 0.5623], ["N", 0.5027, 0.8329, 0.56], ["N", 0.4988, 0.3347, 0.5597], ["N", 0.6676, 0.6673, 0.5616], ["N", 0.8328, 0.0043, 0.5607], ["N", 0.663, 0.169, 0.5607], ["N", 0.8272, 0.4995, 0.5623], ["N", 0.0057, 0.8319, 0.5624], ["N", 0.998, 0.3352, 0.5592], ["Ga", 0.168, 0.6685, 0.5213], ["Ga", 0.3326, 0.9996, 0.5213], ["Ga", 0.1662, 0.1667, 0.5211], ["Ga", 0.333, 0.5003, 0.5217], ["Ga", 0.5008, 0.8331, 0.5209], ["Ga", 0.5003, 0.3337, 0.5206], ["Ga", 0.6672, 0.6669, 0.5216], ["Ga", 0.8329, 0.0004, 0.521], ["Ga", 0.6658, 0.1672, 0.521], ["Ga", 0.8312, 0.5001, 0.5216], ["Ga", 0.0016, 0.8324, 0.5221], ["Ga", 1.0, 0.3333, 0.5202], ["N", 0.0, 0.5, 0.508], ["N", 0.1667, 0.8333, 0.508], ["N", 0.0, 0.0, 0.508], ["N", 0.1667, 0.3333, 0.508], ["N", 0.3333, 0.6667, 0.508], ["N", 0.3333, 0.1667, 0.508], ["N", 0.5, 0.5, 0.508], ["N", 0.6667, 0.8333, 0.508], ["N", 0.5, 0.0, 0.508], ["N", 0.6667, 0.3333, 0.508], ["N", 0.8333, 0.6667, 0.508], ["N", 0.8333, 0.1667, 0.508], ["Ga", 0.0, 0.5, 0.468], ["Ga", 0.1667, 0.8333, 0.468], ["Ga", 0.0, 0.0, 0.468], ["Ga", 0.1667, 0.3333, 0.468], ["Ga", 0.3333, 0.6667, 0.468], ["Ga", 0.3333, 0.1667, 0.468], ["Ga", 0.5, 0.5, 0.468], ["Ga", 0.6667, 0.8333, 0.468], ["Ga", 0.5, 0.0, 0.468], ["Ga", 0.6667, 0.3333, 0.468], ["Ga", 0.8333, 0.6667, 0.468], ["Ga", 0.8333, 0.1667, 0.468], ["N", 0.1667, 0.6667, 0.4549], ["N", 0.3333, 1.0, 0.4549], ["N", 0.1667, 0.1667, 0.4549], ["N", 0.3333, 0.5, 0.4549], ["N", 0.5, 0.8333, 0.4549], ["N", 0.5, 0.3333, 0.4549], ["N", 0.6667, 0.6667, 0.4549], ["N", 0.8333, 1.0, 0.4549], ["N", 0.6667, 0.1667, 0.4549], ["N", 0.8333, 0.5, 0.4549], ["N", 0.0, 0.8333, 0.4549], ["N", 1.0, 0.3333, 0.4549], ["Ga", 0.1667, 0.6667, 0.4148], ["Ga", 0.3333, 1.0, 0.4148], ["Ga", 0.1667, 0.1667, 0.4148], ["Ga", 0.3333, 0.5, 0.4148], ["Ga", 0.5, 0.8333, 0.4148], ["Ga", 0.5, 0.3333, 0.4148], ["Ga", 0.6667, 0.6667, 0.4148], ["Ga", 0.8333, 1.0, 0.4148], ["Ga", 0.6667, 0.1667, 0.4148], ["Ga", 0.8333, 0.5, 0.4148], ["Ga", 0.0, 0.8333, 0.4148], ["Ga", 1.0, 0.3333, 0.4148], ["N", 0.0, 0.5, 0.4017], ["N", 0.1667, 0.8333, 0.4017], ["N", 0.0, 0.0, 0.4017], ["N", 0.1667, 0.3333, 0.4017], ["N", 0.3333, 0.6667, 0.4017], ["N", 0.3333, 0.1667, 0.4017], ["N", 0.5, 0.5, 0.4017], ["N", 0.6667, 0.8333, 0.4017], ["N", 0.5, 0.0, 0.4017], ["N", 0.6667, 0.3333, 0.4017], ["N", 0.8333, 0.6667, 0.4017], ["N", 0.8333, 0.1667, 0.4017], ["Ga", 0.0, 0.5, 0.3617], ["Ga", 0.1667, 0.8333, 0.3617], ["Ga", 0.0, 0.0, 0.3617], ["Ga", 0.1667, 0.3333, 0.3617], ["Ga", 0.3333, 0.6667, 0.3617], ["Ga", 0.3333, 0.1667, 0.3617], ["Ga", 0.5, 0.5, 0.3617], ["Ga", 0.6667, 0.8333, 0.3617], ["Ga", 0.5, 0.0, 0.3617], ["Ga", 0.6667, 0.3333, 0.3617], ["Ga", 0.8333, 0.6667, 0.3617], ["Ga", 0.8333, 0.1667, 0.3617], ["N", 0.1667, 0.6667, 0.3486], ["N", 0.3333, 1.0, 0.3486], ["N", 0.1667, 0.1667, 0.3486], ["N", 0.3333, 0.5, 0.3486], ["N", 0.5, 0.8333, 0.3486], ["N", 0.5, 0.3333, 0.3486], ["N", 0.6667, 0.6667, 0.3486], ["N", 0.8333, 1.0, 0.3486], ["N", 0.6667, 0.1667, 0.3486], ["N", 0.8333, 0.5, 0.3486], ["N", 0.0, 0.8333, 0.3486], ["N", 1.0, 0.3333, 0.3486], ["H", 0.3333, 1.0, 0.3277], ["H", 0.1667, 0.1667, 0.3277], ["H", 0.3333, 0.5, 0.3277], ["H", 0.5, 0.8333, 0.3277], ["H", 0.6667, 0.6667, 0.3277], ["H", 0.6667, 0.1667, 0.3277], ["H", 0.8333, 0.5, 0.3277], ["H", 0.0, 0.8333, 0.3277], ["H", 1.0, 0.3333, 0.3277], ["Ga", 0.0029, 0.4975, 0.0001], ["Ga", 0.1625, 0.8261, 0.0013], ["Ga", 0.0032, 0.9935, 0.9992], ["Ga", 0.1612, 0.3304, 0.9997], ["Ga", 0.3309, 0.6712, 0.998], ["Ga", 0.3329, 0.1629, 0.0003], ["Ga", 0.4995, 0.4996, 0.0061], ["Ga", 0.6625, 0.8338, 0.9978], ["Ga", 0.5008, 0.9995, 0.0011], ["Ga", 0.6683, 0.3306, 0.0008], ["Ga", 0.8359, 0.6671, 0.0004], ["Ga", 0.8383, 0.1719, 0.9999], ["N", 0.1658, 0.6643, 0.0145], ["N", 0.3301, 0.995, 0.0132], ["N", 0.1674, 0.1651, 0.0121], ["N", 0.3319, 0.501, 0.0117], ["N", 0.4985, 0.8327, 0.0134], ["N", 0.5, 0.3326, 0.0138], ["N", 0.6675, 0.6682, 0.0124], ["N", 0.8353, 0.9986, 0.0107], ["N", 0.6688, 0.1651, 0.0139], ["N", 0.8334, 0.4985, 0.0123], ["N", 0.9997, 0.8298, 0.015], ["N", 0.0014, 0.3336, 0.0153], ["Ga", 0.1665, 0.6663, 0.0534], ["Ga", 0.3325, 0.9985, 0.0531], ["Ga", 0.1664, 0.1663, 0.0525], ["Ga", 0.3308, 0.5005, 0.053], ["Ga", 0.4994, 0.833, 0.0528], ["Ga", 0.5001, 0.3319, 0.0539], ["Ga", 0.6687, 0.669, 0.0533], ["Ga", 0.8337, 0.0001, 0.0519], ["Ga", 0.6675, 0.1662, 0.0533], ["Ga", 0.8342, 0.5, 0.0527], ["Ga", 0.0005, 0.8333, 0.0538], ["Ga", 0.9998, 0.3336, 0.0538], ["N", 0.0, 0.5, 0.0663], ["N", 0.1667, 0.8333, 0.0663], ["N", 0.0, 0.0, 0.0663], ["N", 0.1667, 0.3333, 0.0663], ["N", 0.3333, 0.6667, 0.0663], ["N", 0.3333, 0.1667, 0.0663], ["N", 0.5, 0.5, 0.0663], ["N", 0.6667, 0.8333, 0.0663], ["N", 0.5, 0.0, 0.0663], ["N", 0.6667, 0.3333, 0.0663], ["N", 0.8333, 0.6667, 0.0663], ["N", 0.8333, 0.1667, 0.0663], ["Ga", 0.0, 0.5, 0.1063], ["Ga", 0.1667, 0.8333, 0.1063], ["Ga", 0.0, 0.0, 0.1063], ["Ga", 0.1667, 0.3333, 0.1063], ["Ga", 0.3333, 0.6667, 0.1063], ["Ga", 0.3333, 0.1667, 0.1063], ["Ga", 0.5, 0.5, 0.1063], ["Ga", 0.6667, 0.8333, 0.1063], ["Ga", 0.5, 0.0, 0.1063], ["Ga", 0.6667, 0.3333, 0.1063], ["Ga", 0.8333, 0.6667, 0.1063], ["Ga", 0.8333, 0.1667, 0.1063], ["N", 0.1667, 0.6667, 0.1194], ["N", 0.3333, 1.0, 0.1194], ["N", 0.1667, 0.1667, 0.1194], ["N", 0.3333, 0.5, 0.1194], ["N", 0.5, 0.8333, 0.1194], ["N", 0.5, 0.3333, 0.1194], ["N", 0.6667, 0.6667, 0.1194], ["N", 0.8333, 1.0, 0.1194], ["N", 0.6667, 0.1667, 0.1194], ["N", 0.8333, 0.5, 0.1194], ["N", 0.0, 0.8333, 0.1194], ["N", 1.0, 0.3333, 0.1194], ["Ga", 0.1667, 0.6667, 0.1595], ["Ga", 0.3333, 1.0, 0.1595], ["Ga", 0.1667, 0.1667, 0.1595], ["Ga", 0.3333, 0.5, 0.1595], ["Ga", 0.5, 0.8333, 0.1595], ["Ga", 0.5, 0.3333, 0.1595], ["Ga", 0.6667, 0.6667, 0.1595], ["Ga", 0.8333, 1.0, 0.1595], ["Ga", 0.6667, 0.1667, 0.1595], ["Ga", 0.8333, 0.5, 0.1595], ["Ga", 0.0, 0.8333, 0.1595], ["Ga", 1.0, 0.3333, 0.1595], ["N", 0.0, 0.5, 0.1726], ["N", 0.1667, 0.8333, 0.1726], ["N", 0.0, 0.0, 0.1726], ["N", 0.1667, 0.3333, 0.1726], ["N", 0.3333, 0.6667, 0.1726], ["N", 0.3333, 0.1667, 0.1726], ["N", 0.5, 0.5, 0.1726], ["N", 0.6667, 0.8333, 0.1726], ["N", 0.5, 0.0, 0.1726], ["N", 0.6667, 0.3333, 0.1726], ["N", 0.8333, 0.6667, 0.1726], ["N", 0.8333, 0.1667, 0.1726], ["Ga", 0.0, 0.5, 0.2126], ["Ga", 0.1667, 0.8333, 0.2126], ["Ga", 0.0, 0.0, 0.2126], ["Ga", 0.1667, 0.3333, 0.2126], ["Ga", 0.3333, 0.6667, 0.2126], ["Ga", 0.3333, 0.1667, 0.2126], ["Ga", 0.5, 0.5, 0.2126], ["Ga", 0.6667, 0.8333, 0.2126], ["Ga", 0.5, 0.0, 0.2126], ["Ga", 0.6667, 0.3333, 0.2126], ["Ga", 0.8333, 0.6667, 0.2126], ["Ga", 0.8333, 0.1667, 0.2126], ["N", 0.1667, 0.6667, 0.2257], ["N", 0.3333, 1.0, 0.2257], ["N", 0.1667, 0.1667, 0.2257], ["N", 0.3333, 0.5, 0.2257], ["N", 0.5, 0.8333, 0.2257], ["N", 0.5, 0.3333, 0.2257], ["N", 0.6667, 0.6667, 0.2257], ["N", 0.8333, 1.0, 0.2257], ["N", 0.6667, 0.1667, 0.2257], ["N", 0.8333, 0.5, 0.2257], ["N", 0.0, 0.8333, 0.2257], ["N", 1.0, 0.3333, 0.2257], ["H", 0.3333, 1.0, 0.2466], ["H", 0.1667, 0.1667, 0.2466], ["H", 0.3333, 0.5, 0.2466], ["H", 0.5, 0.8333, 0.2466], ["H", 0.6667, 0.6667, 0.2466], ["H", 0.6667, 0.1667, 0.2466], ["H", 0.8333, 0.5, 0.2466], ["H", 0.0, 0.8333, 0.2466], ["H", 1.0, 0.3333, 0.2466], ["N", 0.1365, 0.5861, 0.7731], ["O", 0.4829, 0.1445, 0.7711], ["P", 0.9653, 0.1678, 0.7868], ["P", 0.179, 0.1439, 0.7179], ["O", 0.7857, 0.8236, 0.7674], ["O", 0.5205, 0.0053, 0.6994], ["O", 0.5115, 0.0334, 0.9634], ["O", 0.6623, 0.593, 0.8894], ["O", 0.8459, 0.858, 0.654], ["P", 0.5796, 0.6671, 0.8817], ["O", 0.1143, 0.2932, 0.7891], ["O", 0.5579, 0.8034, 0.7432], ["O", 0.2786, 0.2315, 0.6917], ["O", 0.5098, 0.5651, 0.787], ["O", 0.1501, 0.6505, 0.9179], ["P", 0.5406, 0.4451, 0.7876], ["N", 0.0365, 0.4957, 0.9622], ["O", 0.9966, 0.3459, 0.6498], ["P", 0.6295, 0.1621, 0.8538], ["O", 0.278, 0.0375, 0.8915], ["P", 0.4196, 0.0409, 0.9031], ["N", 0.0638, 0.4151, 0.7392], ["P", 0.6158, 0.7893, 0.7161], ["O", 0.6144, 0.8186, 0.9622], ["O", 0.3852, 0.9, 0.9134], ["O", 0.9874, 0.4867, 0.6091], ["O", 0.4031, 0.2632, 0.8638], ["O", 0.3624, 0.708, 0.6113], ["O", 0.4904, 0.5707, 0.8581], ["O", 0.4489, 0.488, 0.6865], ["O", 0.904, 0.5367, 0.7521], ["O", 0.2772, 0.027, 0.838], ["O", 0.7683, 0.6067, 0.8369], ["P", 0.8386, 0.8488, 0.6232], ["O", 0.7174, 0.5339, 0.6568], ["O", 0.9979, 0.6118, 0.8266], ["O", 0.0344, 0.1402, 0.6531], ["P", 0.3523, 0.3518, 0.671], ["P", 0.863, 0.872, 0.7947], ["O", 0.3782, 0.5036, 0.7342], ["P", 0.9073, 0.6698, 0.8224], ["O", 0.004, 0.3275, 0.9197], ["P", 0.4771, 0.3281, 0.6212], ["O", 0.5033, 0.9767, 0.6093], ["O", 0.1129, 0.6628, 0.7219], ["O", 0.993, 0.6669, 0.6522], ["Hf", 0.5889, 0.7869, 0.7833], ["N", 0.8381, 0.7018, 0.6152], ["Hf", 0.237, 0.4623, 0.7648], ["O", 0.3439, 0.201, 0.61], ["N", 0.311, 0.6987, 0.9606], ["O", 0.1279, 0.3186, 0.9631], ["Hf", 0.3782, 0.9909, 0.8033], ["O", 0.7216, 0.2884, 0.747], ["O", 0.3732, 0.161, 0.9639], ["Hf", 0.5946, 0.4502, 0.8562], ["Hf", 0.4878, 0.8072, 0.9338], ["P", 0.6831, 0.9631, 0.8801], ["N", 0.2776, 0.122, 0.737], ["P", 0.2637, 0.7272, 0.7851], ["O", 0.622, 0.6487, 0.7176], ["P", 0.9932, 0.8114, 0.9495], ["O", 0.3061, 0.8581, 0.7684], ["O", 0.451, 0.3153, 0.6534], ["N", 0.9145, 0.2019, 0.7022], ["O", 0.5752, 0.1295, 0.8238], ["O", 0.4944, 0.6742, 0.9066], ["Hf", 0.708, 0.1585, 0.7791], ["P", 0.5303, 0.9234, 0.6769], ["P", 0.965, 0.346, 0.6183], ["N", 0.4091, 0.8567, 0.6549], ["O", 0.2576, 0.0691, 0.7884], ["P", 0.5085, 0.1679, 0.9528], ["O", 0.1349, 0.2456, 0.7336], ["O", 0.6357, 0.3016, 0.9639], ["O", 0.7958, 0.3614, 0.7927], ["O", 0.566, 0.9555, 0.7886], ["O", 0.4888, 0.4655, 0.6114], ["P", 0.1072, 0.2882, 0.6433], ["O", 0.531, 0.3934, 0.817], ["N", 0.6732, 0.8269, 0.8698], ["O", 0.969, 0.9726, 0.61], ["O", 0.1125, 0.7685, 0.963], ["O", 0.2426, 0.8479, 0.6135], ["N", 0.2584, 0.3864, 0.6532], ["O", 0.982, 0.0345, 0.7918], ["O", 0.3976, 0.3209, 0.7733], ["P", 0.3524, 0.161, 0.7652], ["N", 0.5105, 0.1723, 0.9208], ["P", 0.054, 0.5594, 0.7435], ["O", 0.7446, 0.8573, 0.8135], ["P", 0.3785, 0.8472, 0.6239], ["O", 0.6075, 0.3209, 0.6131], ["N", 0.6758, 0.4846, 0.7714], ["P", 0.9813, 0.2512, 0.73], ["O", 0.5199, 0.7754, 0.6921], ["O", 0.0506, 0.0304, 0.7049], ["N", 0.0916, 0.3127, 0.6104], ["O", 0.9986, 0.8148, 0.9199], ["O", 0.8554, 0.6979, 0.9633], ["Hf", 0.8703, 0.0297, 0.6815], ["P", 0.0073, 0.3367, 0.9494], ["O", 0.2745, 0.7825, 0.8146], ["P", 0.156, 0.6418, 0.9474], ["N", 0.9493, 0.8004, 0.8044], ["P", 0.7678, 0.4165, 0.7656], ["O", 0.3673, 0.6667, 0.7847], ["O", 0.7662, 0.8975, 0.7122], ["O", 0.6512, 0.9719, 0.9098], ["O", 0.5284, 0.3877, 0.7238], ["N", 0.478, 0.0743, 0.8708], ["O", 0.684, 0.3168, 0.8593], ["O", 0.8678, 0.2279, 0.9641], ["N", 0.8907, 0.1615, 0.7577], ["O", 0.0406, 0.9538, 0.9643], ["P", 0.8519, 0.6303, 0.6444], ["O", 0.6837, 0.9859, 0.6652], ["P", 0.3494, 0.108, 0.863], ["P", 0.4941, 0.4956, 0.7182], ["O", 0.7063, 0.842, 0.6111], ["O", 0.8563, 0.1599, 0.8067], ["O", 0.8245, 0.2251, 0.609], ["N", 0.7198, 0.0919, 0.862]]}, "definitions": "The barrier for holes is the channel's valence edge less the insulator's, and that for electrons is the insulator's conduction edge less the channel's. By our own rule, the glass's valence edge passes over one filled level for every 20 anions, which in oxides usually puts it 0.2 to 0.7 eV under the highest, and with nitrogen can put it further. Its conduction edge passes over up to as many empty levels that are spread over fewer than ten atoms.", "run_times": ["r²SCAN and HSE06 on the channel's crystal (4 atoms): 11 s on 16 vCPUs (Intel Xeon).", "melt, quench and vibrations of the glass with PET-MAD, 6 runs (111 atoms): 1,717 to 2,786 s each on 4 vCPUs (AMD EPYC).", "r²SCAN relaxation of the glass in the DFT code, 4 runs (111 atoms): 376 to 580 s each on 16 vCPUs (AMD EPYC).", "levels of the glass in the DFT code, once with HSE06 and twice with dielectric-dependent PBE0, 4 runs (111 atoms): 298 to 375 s each on 16 vCPUs (AMD EPYC, Intel Xeon).", "r²SCAN relaxation of the glass in the DFT code, with no result, 2 runs: 558 to 807 s each on 16 vCPUs (AMD EPYC).", "melt and quench of the insulator on the channel with PET-MAD, 10 runs (291 atoms): 1,017 to 2,329 s each on 16 vCPUs (AMD EPYC).", "r²SCAN relaxation of the stack in the DFT code, 10 runs (381 atoms): 634 to 2,368 s each on 16 vCPUs (Intel Xeon)."]}